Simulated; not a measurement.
{"formula": "Y", "space_group": "P6_3/mmc", "property": "relaxed structure and ground state", "method": {"name": "PBE0", "program": "dft", "in_general": "The crystal is relaxed with density functional theory in a plane-wave PAW code, using PBE0, a hybrid functional with a quarter of exact exchange, with spin. DFT starts from a learned potential's guess (PET-MAD or PET-OMat) where that lies near the starting structure, and from the starting structure too where the guess goes far. A few collinear magnetic orders are tried wherever a moment survives, and the relaxation keeps the starting symmetry unless such an order lowers it. All this is at 0 K, for perfectly ordered crystals, without zero-point energy, spin–orbit coupling, a Hubbard U or long-range dispersion forces. Here r²SCAN relaxes each crystal first and searches its magnetic orders. PBE0 then relaxes it again on a coarser k-mesh, and its energy is corrected to the usual mesh by the change that r²SCAN shows between the two. In HSE06, where we tested it, that leaves an error of about 2 meV per atom in an insulator, and up to 20 in a metal. Where both functionals give a crystal no moments and a gap of over 0.15 eV, and r²SCAN shows that the coarser mesh displaces its structure, that is corrected in the same way.", "caveats": ["In a magnetic alloy or element, PBE0 has several states of the d orbitals, and one of lower symmetry may lie below this one. In our tests in HSE06 one did in four of eight such metals, by 0.04 to 0.21 eV per atom. Opposed spins can themselves lower the symmetry and reach such a state, so the difference between the two orders may be off by as much."]}, "notes": ["In a magnetic alloy or element, PBE0 has several states of the d orbitals, and one of lower symmetry may lie below this one. In our tests in HSE06 one did in four of eight such metals, by 0.04 to 0.21 eV per atom. Opposed spins can themselves lower the symmetry and reach such a state, so the difference between the two orders may be off by as much.", "PBE0 began from r²SCAN's result, and ran on a coarser k-mesh. Its energy is corrected to the usual mesh by the change that r²SCAN shows between the two, which in a metal leaves it uncertain by 5 to 20 meV per atom."], "values": {"volume_Å3_per_atom": 33.95, "density_g_per_cm3": 4.35, "formation_energy_eV_per_atom": 0.0, "band_gap_eV": 0.0, "magnetic_order": "ferromagnetic", "net_spin_moment_μB_per_formula_unit": 0.69, "largest_atomic_spin_moment_μB": 0.4}, "structure": {"cell": {"a": 3.652, "c": 5.881}, "sites": [["Y", "2c", "1/3", "2/3", 0.25]], "relaxed_in": "PBE0", "starting_structure": "a measured one from the Crystallography Open Database", "before_relaxation": {"space_group": "P6_3/mmc", "cell": {"a": 3.651, "c": 5.747}, "sites": [["Y", "2c", "1/3", "2/3", 0.25]]}}, "measured": ["Measured at an unlisted temperature: a = 3.647 Å and c = 5.731 Å (Spedding et al., Acta Crystallographica, 1956; COD 9010984). The relaxed volume is 2.9% larger.", "The calculation began from the structure of COD 1539818 (Journal of Nuclear Materials 2, 209, 1960)."], "notes_on_the_results": {"notes": ["Relaxed Y: space group P6_3/mmc, 2 atoms in the primitive cell, 33.95 Å³ per atom, 4.35 g/cm³", "Neighbours: Y has 12 Y (6 at 3.62 and 6 at 3.65 Å) [anticuboctahedron].", "Formation energy: 0.000 eV per atom, from hcp Y (space group P6_3/mmc, ferromagnetic in the lowest state that our search found in PBE0, unlike the real metal).", "Magnetism: ferromagnetic, with a net moment of 0.69 μB per formula unit (μ₀M = 0.238 T). The moments within atomic spheres, whose radii are about 0.4 of each atom's shortest bond and so grow with it, are Y 0.40 μB. r²SCAN searched the magnetic orders from eight collinear starts, and its best with opposed spins was then relaxed in PBE0 too. In PBE0 that lies 12.9 meV per Y above parallel spins, give or take 20 on these k-meshes, which is too little to rank them. In r²SCAN itself, the best order with opposed spins lies 6.0 meV per Y above parallel spins.", "r²SCAN had relaxed the crystal to 33.74 Å³ per atom.", "Band gap (PBE0): none, so it is a metal."]}, "run_times": {"this_calculation": ["r²SCAN single point, 11 runs: from 2 s (2 atoms, 1,008 k-points, light settings) to 84 s (4 atoms, 504 k-points, spin-polarised, light settings) on 4 vCPUs, summing to 4.1 min.", "r²SCAN single point, 3 runs (spin-polarised): from 16 s (8 atoms, 252 k-points, light settings) to 28 s (4 atoms, 1,800 k-points) on 16 vCPUs, summing to 66 s.", "r²SCAN relaxation (2 atoms, 1,764 k-points, spin-polarised, 4 steps): 30 s on 4 vCPUs (AMD EPYC).", "r²SCAN relaxation, 2 runs (spin-polarised): 16 s (2 atoms, 3,888 k-points, 3 steps) and 45 s (4 atoms, 1,944 k-points, 4 steps) on 16 vCPUs (Intel Xeon).", "PBE0 single point, 2 runs (spin-polarised): 2.0 min (2 atoms, 968 k-points) and 13 min (4 atoms, 484 k-points) on 16 vCPUs.", "PBE0 relaxation, 2 runs (spin-polarised): 5.1 min (2 atoms, 968 k-points, 3 steps) and 11 min (4 atoms, 484 k-points, 4 steps) on 16 vCPUs (AMD EPYC).", "Together these used 9.1 vCPU-hours."]}}